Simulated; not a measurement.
{"formula": "CuNiMnO4", "space_group": "Imma", "property": "electric field gradients and quadrupole couplings", "method": {"name": "r²SCAN+U (U = 3 eV on Cu, 2.4 eV on Ni and 1.7 eV on Mn)", "program": "our DFT code", "known_error": "In our tests on 74 crystals, none a known magnet or with a U, 83 quadrupole couplings lay typically 10% from the measured ones, but small ones can be far off, and in four salts with nearly degenerate d orbitals Fe's Mössbauer splittings were mostly 1.6 to 3 times too large."}, "notes": ["The gradients are for atoms at rest. Vzz is the tensor's principal value of largest size. A coupling is the size of eQVzz/h, for the isotope's tabulated quadrupole moment Q (Stone, IAEA, INDC(NDS)-0833, 2021). A site's number counts its element's sites in the structure's order.", "The gradient at Ni is less sure than the known error says. In our repeats of gradients over 0.3 × 10²¹ V/m² that passed our other checks, our DFT code's and VASP's sizes differed by over a quarter at 17 of 48 sites of Ni and 12 of 44 of Ir, against 4% of all others.", "The remaining notes are on the crystal's structure and ground state.", "A non-collinear magnetic order, of which none was calculated, may be lower.", "In our tests on ten oxides and oxychlorides of divalent Cu, the gap in r²SCAN with a U missed measured ones by 0.4 eV on average, and was from 1.0 too narrow to 0.4 too wide.", "r²SCAN+U can choose the wrong magnetic order, or give one to a crystal that really has none.", "Where Cu is beyond divalent, the gap and the moments can be false: r²SCAN with a U gave both to LaCuO₃, whose films are paramagnetic metals (Wang et al., arXiv:2504.07369, 2025)."], "caution": "The crystal's structure or ground state is in some doubt; see the notes after the results.", "structure": {"cell": {"a": 5.828, "b": 5.712, "c": 8.551}, "sites": [["Cu", "4e", 0, 0.25, 0.6435], ["Ni", "4c", 0.25, 0.25, 0.25], ["Mn", "4a", 0, 0, 0], ["O", "8h", 0, 0.0091, 0.2213], ["O", "8i", 0.2207, 0.25, 0.0069]], "relaxed_in": "r²SCAN+U (U = 3 eV on Cu, 2.4 eV on Ni and 1.7 eV on Mn)", "starting_structure": "a calculated one, made by putting other elements into a structure from the Materials Project or the Crystallography Open Database and relaxing it with the learned potential PET-OMat"}, "values": {"sites": {"Cu": {"Vzz_1e21_V_per_m2": -22.3, "asymmetry": 0.12, "Vzz_axis": "along a", "isotope": "63Cu", "quadrupole_coupling_size_MHz": 119, "highest_NQR_line_MHz": 59.4}, "Ni": {"Vzz_1e21_V_per_m2": 2.72, "asymmetry": 0.3, "isotope": "61Ni", "quadrupole_coupling_size_MHz": 10.6, "highest_NQR_line_MHz": 5.4}, "Mn": {"Vzz_1e21_V_per_m2": -2.98, "asymmetry": 0.38, "isotope": "55Mn", "quadrupole_coupling_size_MHz": 23.8, "highest_NQR_line_MHz": 6.94}, "O1": {"Vzz_1e21_V_per_m2": -5.64, "asymmetry": 0.67, "isotope": "17O", "quadrupole_coupling_size_MHz": 3.49, "highest_NQR_line_MHz": 0.976}, "O2": {"Vzz_1e21_V_per_m2": -5.45, "asymmetry": 0.11, "isotope": "17O", "quadrupole_coupling_size_MHz": 3.38, "highest_NQR_line_MHz": 1.01}}}, "ground_state": {"method": "r²SCAN+U", "program": "our DFT code", "energy_above_hull_meV_per_atom": 50, "magnetic_order": "antiferromagnetic", "kind_of_order_is_decided_in_this_method": false}, "notes_on_the_results": {"notes": ["Among the atoms of Cu, Vzz lies along 2 different directions.", "By Löwdin's projections, Cu's d orbitals hold 9.30 electrons, and dxy + dx²−y² − (dxz + dyz)/2 − dz² is −0.62, with z along the axis of Vzz. These counts move charge from anions to cations, so they compare only between sites with like neighbours, and to about 0.03 electron. A positive imbalance makes Vzz more positive, but uneven p orbitals, which aren't counted, often outweigh it.", "The gradients are those of the magnetic state, whose order, uneven filling of the orbitals or slight distortion can give a site a gradient or an asymmetry that the structure's symmetry forbids. Where it makes a site's atoms differ, the largest is given. Vzz runs from −5.45 to −5.28 at O2. An NQR line leaves out the hyperfine field of that order, which would split it.", "The remaining notes are on the crystal's structure and ground state.", "The magnetic order is undecided, since the lowest states are too close to rank with confidence.", "The gap depends on the order: in r²SCAN+U and on the same k-points, another state, with a net moment of 4.0 μB per formula unit, has a gap that is 0.69 eV narrower.", "In its magnetic order, a distortion shifts atoms by up to 0.04 Å, which is averaged out in the structure that is given.", "The electrons with a U may settle in several states, and this is the lowest that a search found in this cell."]}, "run_times": {"this_property": ["Our DFT code, r²SCAN+U single point with electric field gradients (28 atoms, 150 k-points, spin-polarised): 97 s on 16 vCPUs (AMD EPYC).", "Our DFT code, r²SCAN+U single point (28 atoms, 150 k-points, spin-polarised): 1.8 min on 16 vCPUs (AMD EPYC).", "Together these used 54 vCPU-minutes."]}}